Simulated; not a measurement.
{"formula": "V2Cr4Ga3N3", "space_group": "C2/c", "property": "band gap", "method": {"name": "HSE06, without phonons or spin–orbit coupling", "program": "dft", "known_error": "In our tests HSE06 left no gap in two magnets that are measured to have one of about 1 eV or more."}, "notes": ["The calculation keeps the crystal's symmetry, so it could miss a gap that needs orbitals or charges to order, or atoms to pair.", "The remaining notes are on the crystal's structure and ground state.", "A non-collinear magnetic order, of which none was calculated, may be lower.", "r²SCAN can give a metal moments that are too large, or that the real one lacks, and can choose the wrong order."], "caution": "The crystal's structure or ground state is in some doubt; see the notes after the results.", "structure": {"cell": {"a": 8.701, "b": 5, "c": 13.315, "beta": 102.65}, "sites": [["V", "8f", 0.0552, 0.0841, 0.9154], ["Cr", "8f", 0.1135, 0.4175, 0.0906], ["Cr", "8f", 0.2194, 0.4157, 0.4094], ["Ga", "4e", 0, 0.5888, 0.25], ["Ga", "8f", 0.1638, 0.0802, 0.2499], ["N", "4c", 0.25, 0.25, 0], ["N", "8f", 0.0847, 0.2539, 0.4999]], "relaxed_in": "r²SCAN", "starting_structure": "a calculated one from the Open Quantum Materials Database"}, "values": {"band_gap_eV": 0.0}, "ground_state": {"method": "r²SCAN", "program": "dft", "energy_above_hull_meV_per_atom": 50, "band_gap_eV": 0.0, "magnetic_order": "antiferromagnetic"}, "notes_on_the_results": {"notes": ["The remaining notes are on the crystal's structure and ground state.", "In its magnetic order, a distortion shifts atoms by up to 0.04 Å, which is averaged out in the structure that is given."]}, "run_times": {"this_property": ["HSE06 single point with band energies (24 atoms, 60 k-points, bands at 13 k-points, spin-polarised): 4.9 min on 32 vCPUs (Intel Xeon).", "PBEsol+U single point, 6 runs (24 atoms, 12 k-points, spin-polarised): 32 to 50 s each on 4 vCPUs (Intel Xeon), summing to 4.5 min.", "PBEsol+U search for the lowest filling of the orbitals (24 atoms, 12 k-points, spin-polarised, light settings): 64 s on 4 vCPUs (Intel Xeon).", "HSE06 single point (24 atoms, 60 k-points, spin-polarised): 5.1 min on 32 vCPUs (Intel Xeon).", "Together these used 5.7 vCPU-hours."]}}